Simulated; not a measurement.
{"material": "amorphous Al₅₃Sr₃₇P₁₀ oxide", "family": "silicate glasses and oxynitrides", "design": {"base": "Al", "second": "Sr", "second_percent": 37, "third": "P", "third_percent": 10, "fourth": null, "fourth_percent": 0, "nitrogen": 0}, "nominal_atomic_percent": {"Al": 21.95, "O": 58.59, "P": 4.14, "Sr": 15.32}, "method": "One cell of this glass, which learned potentials quenched from the melt and DFT then relaxed. One cell's values scatter about the glass's. Springs kept the hot anions from pairing. So fast a quench leaves more disorder than a real glass has, and the composition may really crystallise or unmix. VASP then calculated the cells in r²SCAN+rVV10 at one k-point, without spin. A cell counts as relaxed if no force is over 0.15 eV/Å. A learned potential proposes how the ions follow a strain or a field, and directions in which it slides are pinned. That can leave one cell's modulus a fifth too high. The moduli are Voigt's averages, an upper bound. Neighbours are counted within 1.32 times the cation's usual distance to its three nearest anions, and their means are over the cations. The mean bond length averages each kind of bond's median. The formation energy is from the elements' crystals and molecules, whose runs had their own cutoff and k-meshes, with no correction. The electrons' responses are plain r²SCAN's. The spectrum is of independent electrons on a finer mesh, with the empty bands raised by HSE06's shift. Tauc's line is fitted where α is 30,000 to 200,000 per cm, and no gap is given where it ends well below the cells' lowest transitions. The index is at 633 nm, from ε∞ in a finite field, with that spectrum's dispersion.", "check_against_measurements": {"summary": "Against measurements on dense films and bulk glasses of oxides and oxynitrides, this method's mean error, and its root-mean-square error in a change, were: density 1% low and 5% (45 cases); Young's modulus 18% low and 21% (29 cases); index 1% high and 3% (34 cases); dielectric constant κ 3% low and 37% (76 cases); Tauc gap 13% low and 23% (31 cases, and 1 with no value). Over amorphous materials of all sorts, they were 1% high and 2% for 50 bond lengths, and 1% high and 13% for 53 coordination numbers. No formation energy or thermal conductivity was compared.", "properties": {"density": {"bar": "met", "least_change_taken_as_resolved": "12%"}, "Young's modulus": {"bar": "missed, with an error in a change of 21% (23% among films), against a bar of 11% and 64% for predicting no change", "least_change_taken_as_resolved": "26%"}, "refractive index": {"bar": "missed, with an error in a change of 4.1% among films, against a bar of 3.5% and 19% for predicting no change", "least_change_taken_as_resolved": "7%"}, "dielectric constant κ": {"bar": "missed, with an error in a change of 37% (45% among films), against a bar of 15% and 90% for predicting no change", "least_change_taken_as_resolved": "57%"}, "Tauc gap": {"bar": "missed, with an error in a change of 23%, against a bar of 9% and 39% for predicting no change", "least_change_taken_as_resolved": "26%"}, "mean bond length": {"bar": "missed, with an error in a change of 2.7% among films, against a bar of 2% and 22% for predicting no change", "least_change_taken_as_resolved": "4%"}, "mean coordination number": {"bar": "missed, with an error in a change of 13% (15% among films), against a bar of 10% and 69% for predicting no change", "least_change_taken_as_resolved": "17%"}}}, "atoms_in_the_cell": {"Al": 22, "O": 58, "P": 4, "Sr": 15}, "density_g_per_cm3": 3.469, "youngs_modulus_gpa": 70.152, "mean_coordination": 5.122, "mean_bond_length_angstrom": 2.156, "formation_energy_ev_per_atom": -3.22, "bulk_modulus_gpa": 66.522, "shear_modulus_gpa": 26.488, "failures": [], "structure_from_the_learned_potential": {"cubic_cell_side_angstrom": 11.241, "positions_angstrom": {"Al": [[3.636, 6.674, 2.233], [8.56, 7.826, 10.82], [2.485, 2.728, 0.26], [1.436, 0.918, 9.192], [6.868, 1.436, 8.431], [1.032, 8.402, 3.154], [5.266, 1.195, 10.892], [4.129, 5.45, 10.969], [1.623, 8.799, 8.923], [9.949, 0.76, 10.129], [6.8, 10.908, 6.096], [7.142, 5.441, 0.812], [11.099, 9.15, 0.37], [5.357, 5.379, 5.792], [4.118, 0.462, 4.591], [6.427, 5.863, 3.558], [8.036, 10.111, 8.78], [4.421, 7.02, 7.95], [9.964, 7.962, 7.991], [5.943, 2.754, 5.491], [7.227, 7.732, 6.432], [8.046, 2.86, 10.725]], "O": [[4.038, 6.368, 6.336], [11.005, 7.526, 3.955], [5.11, 10.803, 5.687], [9.407, 7.145, 9.444], [2.852, 4.234, 10.715], [7.124, 7.03, 0.136], [8.31, 0.252, 5.121], [10.995, 1.008, 8.812], [9.357, 9.63, 7.789], [0.468, 8.134, 7.704], [10.864, 5.58, 6.203], [3.669, 6.96, 0.522], [7.197, 9.214, 5.524], [6.764, 1.58, 6.631], [1.702, 4.752, 7.314], [2.587, 0.141, 5.548], [5.718, 4.021, 6.791], [2.632, 7.657, 3.272], [7.707, 9.246, 10.229], [5.597, 4.451, 4.286], [8.332, 0.506, 9.359], [6.95, 2.071, 4.027], [7.732, 2.9, 8.959], [10.299, 10.702, 0.021], [1.271, 9.516, 4.586], [6.109, 7.549, 7.777], [3.293, 8.298, 8.37], [2.001, 10.491, 9.186], [4.558, 5.912, 9.31], [4.222, 10.841, 3.119], [8.25, 4.562, 11.039], [8.672, 0.685, 2.725], [8.865, 7.264, 6.765], [3.082, 4.975, 2.449], [4.364, 2.163, 4.884], [1.472, 1.451, 10.913], [9.423, 2.434, 4.38], [6.734, 1.939, 0.33], [7.701, 5.389, 2.519], [1.674, 3.048, 1.84], [5.267, 1.551, 9.176], [5.238, 6.922, 2.893], [6.65, 6.516, 5.231], [0.591, 5.308, 1.829], [3.959, 1.864, 0.615], [6.651, 10.694, 7.882], [11.093, 3.19, 6.723], [2.505, 1.738, 8.08], [10.706, 4.816, 8.612], [0.888, 8.304, 10.439], [9.512, 2.04, 11.234], [5.49, 4.799, 0.669], [0.858, 9.455, 1.785], [9.823, 8.009, 0.741], [1.218, 4.269, 4.005], [1.338, 0.607, 3.486], [0.063, 0.171, 5.618], [5.222, 10.707, 11.181]], "P": [[0.145, 4.591, 7.261], [1.269, 11.043, 4.775], [8.366, 1.405, 4.034], [1.622, 4.444, 2.546]], "Sr": [[0.055, 5.994, 10.714], [1.944, 2.61, 5.768], [4.8, 8.77, 4.346], [10.961, 1.312, 1.788], [8.095, 5.244, 8.542], [10.063, 5.337, 3.847], [5.353, 8.372, 10.466], [7.698, 10.93, 0.771], [1.593, 6.902, 5.844], [9.656, 1.441, 6.948], [3.851, 3.638, 8.46], [5.278, 2.991, 2.311], [9.772, 9.294, 5.243], [2.945, 10.77, 1.132], [4.0, 10.974, 7.902]]}}, "structure_relaxed_by_dft": {"cubic_cell_side_angstrom": 11.231, "positions_angstrom": {"Al": [[3.654, 6.668, 2.255], [8.545, 7.825, 10.808], [2.466, 2.741, 0.27], [1.429, 0.917, 9.19], [6.86, 1.452, 8.404], [1.032, 8.358, 3.148], [5.251, 1.207, 10.869], [4.127, 5.465, 10.964], [1.629, 8.804, 8.914], [9.935, 0.763, 10.124], [6.794, 10.903, 6.076], [7.136, 5.442, 0.806], [11.08, 9.137, 0.368], [5.357, 5.367, 5.799], [4.117, 0.447, 4.554], [6.447, 5.85, 3.57], [8.023, 10.123, 8.773], [4.418, 7.024, 7.936], [9.968, 7.991, 7.982], [5.917, 2.752, 5.466], [7.236, 7.725, 6.428], [8.03, 2.872, 10.707]], "O": [[4.045, 6.386, 6.313], [11.007, 7.482, 3.972], [5.102, 10.809, 5.675], [9.404, 7.161, 9.426], [2.846, 4.248, 10.724], [7.11, 7.034, 0.137], [8.288, 0.238, 5.075], [10.983, 0.966, 8.801], [9.348, 9.656, 7.776], [0.477, 8.155, 7.681], [10.837, 5.527, 6.256], [3.683, 6.968, 0.545], [7.178, 9.205, 5.519], [6.768, 1.587, 6.597], [1.714, 4.718, 7.313], [2.582, 0.117, 5.501], [5.666, 3.991, 6.79], [2.628, 7.625, 3.298], [7.709, 9.253, 10.221], [5.627, 4.43, 4.296], [8.315, 0.526, 9.356], [6.928, 2.062, 4.003], [7.715, 2.917, 8.943], [10.286, 10.697, 0.03], [1.242, 9.499, 4.557], [6.116, 7.537, 7.771], [3.295, 8.311, 8.35], [2.018, 10.49, 9.222], [4.536, 5.923, 9.302], [4.238, 10.784, 3.099], [8.249, 4.576, 11.017], [8.681, 0.737, 2.704], [8.885, 7.289, 6.747], [3.097, 4.97, 2.474], [4.343, 2.152, 4.833], [1.435, 1.484, 10.902], [9.386, 2.451, 4.409], [6.717, 1.951, 0.321], [7.706, 5.377, 2.51], [1.669, 3.068, 1.857], [5.257, 1.564, 9.153], [5.247, 6.911, 2.932], [6.678, 6.483, 5.251], [0.613, 5.337, 1.866], [3.935, 1.86, 0.604], [6.651, 10.708, 7.864], [11.089, 3.146, 6.789], [2.494, 1.722, 8.058], [10.75, 4.787, 8.668], [0.863, 8.296, 10.413], [9.496, 2.05, 11.216], [5.485, 4.797, 0.663], [0.859, 9.406, 1.777], [9.801, 8.001, 0.748], [1.231, 4.278, 4.029], [1.367, 0.573, 3.416], [0.067, 0.195, 5.539], [5.208, 10.708, 11.15]], "P": [[0.159, 4.549, 7.305], [1.274, 11.023, 4.715], [8.346, 1.419, 4.024], [1.635, 4.458, 2.572]], "Sr": [[0.046, 5.985, 10.744], [1.922, 2.581, 5.76], [4.767, 8.737, 4.407], [10.95, 1.336, 1.773], [8.14, 5.24, 8.519], [10.036, 5.309, 3.895], [5.351, 8.385, 10.433], [7.678, 10.938, 0.779], [1.578, 6.859, 5.839], [9.665, 1.375, 6.925], [3.832, 3.63, 8.465], [5.247, 2.987, 2.311], [9.768, 9.265, 5.208], [2.937, 10.747, 1.127], [3.999, 10.974, 7.898]]}}, "run_times": ["melt and quench on the learned potential PET-MAD-S 1.6 (with VASP's single points, to correct its pressure), 6 runs (99 to 101 atoms): 6,734 to 7,414 s each on 4 vCPUs (AMD EPYC).", "r²SCAN+rVV10 relaxation in VASP, 6 runs (99 to 101 atoms): 300 to 1,553 s each on 16 vCPUs (AMD EPYC, Intel Xeon).", "r²SCAN response to a field in VASP, 4 runs (99 to 101 atoms): 1,375 to 2,924 s each on 16 vCPUs (AMD EPYC).", "r²SCAN+rVV10 force constants in VASP, 4 runs (99 to 101 atoms): 427 to 666 s each on 16 vCPUs (AMD EPYC, Intel Xeon).", "r²SCAN+rVV10 elastic constants in VASP, 6 runs (99 to 101 atoms): 693 to 1,138 s each on 16 vCPUs (AMD EPYC, Intel Xeon).", "HSE06 levels in VASP, 4 runs (99 to 101 atoms): 210 to 319 s each on 16 vCPUs (AMD EPYC, Intel Xeon).", "r²SCAN optical spectrum in VASP, 4 runs (99 to 101 atoms): 610 to 845 s each on 16 vCPUs (AMD EPYC, Intel Xeon)."]}